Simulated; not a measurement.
{"formula": "LiAg3O2", "space_group": "Ibam", "property": "Bader charges", "method": {"name": "r²SCAN, with Bader's analysis of the density", "program": "our DFT code", "known_error": "In our tests on over 100 crystals, our DFT code's and VASP's mean charges of an element differed by 0.01 e in the median, and by about 0.3 e at most, in perchlorates, where our DFT code's match a calculation with all the electrons."}, "notes": ["A Bader charge is not an oxidation state: in a salt it's usually smaller, and in an alloy it also counts how the atoms share the space.", "Our own script averages the atoms' charges, and gives any maximum of the density on a bond between two like atoms of a non-metal or metalloid to those atoms.", "The remaining notes are on the crystal's structure and ground state.", "r²SCAN puts Cu's and Ag's filled d levels too high, so such a compound's gap is typically 0.8 to 1.5 eV too narrow, and can close."], "structure": {"cell": {"a": 5.963, "b": 9.948, "c": 5.657}, "sites": [["Li", "4a", 0, 0, 0.25], ["Ag", "4d", 0.5, 0, 0], ["Ag", "8e", 0.25, 0.25, 0.25], ["O", "8j", 0.1808, 0.0959, 0]], "relaxed_in": "r²SCAN", "starting_structure": "a measured one from the Crystallography Open Database"}, "values": {"mean_charges_e": {"Li": 0.9, "Ag": 0.45, "O": -1.13}, "mean_basin_volumes_Å3": {"Li": 3.1, "Ag": 18.3, "O": 13.0}}, "ground_state": {"method": "r²SCAN", "program": "our DFT code", "energy_above_hull_meV_per_atom": 0, "magnetic_order": "none"}, "run_times": {"this_property": ["Our DFT code, r²SCAN single point with Bader charges (12 atoms, 245 k-points): 14 s on 4 vCPUs (AMD EPYC)."]}}